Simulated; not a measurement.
{"formula": "Sr2In4Ga3Al", "space_group": "P-4m2", "property": "plasma frequency and Fermi velocity", "method": {"name": "r²SCAN", "program": "The DFT code and BoltzTraP2 26.3.1", "known_error": "In our tests on 28 metals, its plasma frequencies missed the measured ones by 13% in the median and were mostly too high, most of all in the magnets Fe and FeSn, at 1.7 and 2.6 times the measured."}, "notes": ["BoltzTraP2 interpolated the bands from 9912 irreducible k-points. The sums over the Fermi surface are at 300 K, without spin–orbit coupling. The plasma frequency is Drude's, unscreened. All electrons are taken to have one mean free path λ, which isn't calculated. Correlations that make electrons heavier are left out."], "structure": {"cell": {"a": 4.677, "c": 11.463}, "sites": [["Sr", "2g", 0, 0.5, 0.252], ["In", "1a", 0, 0, 0], ["In", "1b", 0.5, 0.5, 0], ["In", "2g", 0, 0.5, 0.6326], ["Ga", "1c", 0.5, 0.5, 0.5], ["Ga", "2g", 0, 0.5, 0.8636], ["Al", "1d", 0, 0, 0.5]], "relaxed_in": "r²SCAN", "starting_structure": "a calculated one from the Alexandria database"}, "values": {"plasma_frequency_eV": 3.74, "rms_fermi_velocity_1e5_m_per_s": 8.36, "resistivity_times_mean_free_path_1e-16_ohm_m2": 31.6, "lowest_plasma_frequency_eV": 2.39, "highest_plasma_frequency_eV": 4.25, "resistivity_times_mean_free_path_along_best_axis_1e-16_ohm_m2": 25.0, "resistivity_times_mean_free_path_along_worst_axis_1e-16_ohm_m2": 67.3}, "ground_state": {"method": "r²SCAN", "program": "dft", "energy_above_hull_meV_per_atom": 46, "magnetic_order": "none"}, "notes_on_the_results": {"notes": ["The plasma frequency is 4.25 eV in the ab plane and 2.39 along c, with a root mean square of 3.74. On their own k-mesh, these sums have 0.19 states per eV and atom at the Fermi level.", "The resistivity times λ is 25.0 × 10⁻¹⁶ Ω m² in the ab plane and 67.3 along c, with a harmonic mean of 31.6."]}, "run_times": {"this_property": ["r²SCAN single point with band energies (10 atoms, 196 k-points, bands at 40 k-points): 24 s on 4 vCPUs (AMD EPYC).", "r²SCAN single point with band energies, 16 runs (10 atoms, 196 k-points): from 14 s (bands at 92 k-points) to 1.8 min (bands at 2,478 k-points) on 16 vCPUs (AMD EPYC), summing to 13 min.", "BoltzTraP2, band interpolation and Boltzmann transport, 5 runs (10 atoms, 5 bands): from 5 s (40 irreducible k-points) to 16 s (1,350 irreducible k-points) on 4 vCPUs (AMD EPYC), summing to 43 s.", "BoltzTraP2, band interpolation and Boltzmann transport, 2 runs (10 atoms, 5 bands): 56 s (3,570 irreducible k-points) and 8.2 min (9,912 irreducible k-points) on 32 vCPUs (AMD EPYC).", "Together these used 8.4 vCPU-hours."]}}